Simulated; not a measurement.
{"formula": "YP5", "space_group": "P2_1/m", "property": "point defect", "of": {"defect": "O on P's site", "site": ["P", "4f", 0.2881, 0.5287, 0.4035]}, "method": {"name": "r²SCAN supercell at one k-point, searched from several starting structures in PBEsol, corrected for its size, and set against HSE06's band edges", "program": "VASP 6.6.1, with our DFT code for the band edges and the permittivity, and pydefect 0.10.1 for the correction", "known_error": "Twenty donors' levels were 0.15 eV from measured ones on average, but the seven deeper than 0.1 eV were 0.4 off and the worst 1.4; formation energies were 0.5 eV off for Schottky and Frenkel pairs, nearly all in halides, and a like calculation of neutral oxygen vacancies was 0.8 eV off."}, "notes": ["O₂ is taken as no richer than at 1000 K and 1 bar, and all else is at 0 K.", "Only the nearest neighbours are listed, so longer bonds may be left out."], "caution": "The crystal's structure or ground state is in some doubt; see the notes after the results.", "values": {"host_band_gap_eV": 0.71, "stable_charges": [1, 0], "transition_levels": [{"charges": "+1/0", "above_valence_band_eV": 0.63, "below_conduction_band_eV": 0.07}], "formation_energy_with_fermi_level_at_valence_band_top_eV": {"+1": 1.98, "0": 2.61, "-1": 3.37}, "formation_energy_with_fermi_level_in_mid_gap_eV": 2.33, "growth_for_these_energies": {"favours_the_defect": "most", "chemical_potentials_from_elements_at_0_K_eV": {"O": -3.97, "P": 0.0}, "in_equilibrium_with": ["solid YPO₄ from the Materials Project"]}, "unpaired_electrons": {"+1": 0, "0": 1}}, "structure": {"cell": {"a": 4.97, "b": 9.419, "c": 5.367, "beta": 102.24}, "sites": [["Y", "2e", 0.003, 0.25, 0.3475], ["P", "2e", 0.2809, 0.25, 0.8936], ["P", "4f", 0.2881, 0.5287, 0.4035], ["P", "4f", 0.3847, 0.5919, 0.0456]], "relaxed_in": "r²SCAN", "starting_structure": "a calculated one from the Materials Project"}, "ground_state": {"method": "r²SCAN", "program": "our DFT code", "energy_above_hull_meV_per_atom": 0, "magnetic_order": "none"}, "notes_on_the_results": {"notes": ["Charges from +1 to −1 were calculated, in a supercell of 48 atoms whose images lie 10.2 Å apart. There, at one mean-value k-point, away from Γ, VASP relaxed eleven defect structures with PBEsol, and then, with r²SCAN, the best at each charge that the defect held. A relaxation stops, often at its first step in the second functional, once it is predicted to gain under 4 meV more in the first or 8 meV in the second, and that gain is counted. One that runs out of steps may have up to 50 meV left. The size correction (after Kumagai and Oba) uses a static permittivity of 12.4 to 14.7 by axis. Of three sites it is on the one that is lowest at a charge of +1, by 0.08 and 1.41 eV in PBEsol. Its other charges were started only there, and on another site its levels may differ.", "Aligned by the mean electrostatic potential, HSE06's valence-band top lies 0.30 eV below r²SCAN's, and its conduction-band bottom 0.07 eV above r²SCAN's, whose gap is 0.34 eV with the supercell's settings. Unless it is said below, a deep level stays put while those edges move, so its depth changes by that edge's shift.", "No negative state was found to be stable in the gap (though the crossing (0/−1) lies only 0.05 eV inside the conduction band).", "At a charge of +1, it has 2 P at 1.67 to 1.79 Å, where P had 2 P at 2.16 to 2.21 Å, and lies 0.5 Å off the site. At a charge of 0, with one unpaired electron and 53% of the atoms' spin on one P, it has 1 P at 1.58 Å, where P had 2 P at 2.16 to 2.21 Å (of which 1 P is now 3.02 Å away), and lies 0.7 Å off the site.", "The remaining notes are on the crystal's structure and ground state.", "In r²SCAN, a gap as narrow as this crystal's is often half the real one, or less."]}, "run_times": {"this_property": ["Our DFT code, r²SCAN single point (12 atoms, 40 k-points): 6 s on 4 vCPUs (AMD EPYC).", "Our DFT code, HSE06 single point with band energies (12 atoms, 72 k-points, bands at 2 k-points): 1.7 min on 16 vCPUs (AMD EPYC).", "Our DFT code, r²SCAN single point with band energies (12 atoms, 90 k-points, bands at 4 k-points): 12 s on 4 vCPUs (AMD EPYC).", "Our DFT code, r²SCAN DFPT Γ-point phonons, permittivity and Born charges with their ground state (12 atoms, 108 k-points, further k-points of its own for the field's response): 1.8 min on 16 vCPUs (AMD EPYC).", "pydefect, finite-size charge corrections, 10 runs: 2 s each on 4 vCPUs, summing to 20 s.", "Its runs, timed or not, include those on the perfect crystal, and any on an element, but not those behind its hull of competing phases."]}}